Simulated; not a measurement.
{"formula": "Sr2Ag2Ge", "space_group": "C2/m", "property": "optical response and colour of a metal", "method": {"name": "r²SCAN", "program": "dft", "known_error": "In our tests on 21 metals, its reflectance near 633 nm missed the measured one by 4 percentage points in the median, but by 19 to 28 in copper, TiN and AuAl₂, and in an earlier test by 38 in VN."}, "notes": ["The spectrum is that of independent particles, without local fields or spin–orbit coupling. The free electrons' damping isn't calculated, but taken as 0.1 eV. The transitions between bands are smeared by 0.1 eV, and their lifetimes, which would smooth peaks and dips, are left out.", "A reflectance is a flat surface's at normal incidence, and the colour is that of its mirror reflection in daylight. They and ε are means over polarisations. The film is free-standing and has that mean ε, and the sunlight is AM1.5G. The sphere is far smaller than the wavelength, and a value for a range is a mean over photon energy.", "r²SCAN puts the filled d bands of Ag too high, so any transitions from them begin too low, in a true metal by some tenths of an eV.", "The lowest plasmon is taken as the first energy at which ε₁ rises through zero with an ε₂ under 2, or under 5 if that zero is sharp. The strongest peak of energy loss can lie far higher. Over 8 eV ε₁ often grazes zero, so the plasmon can be many eV wide, and another zero could have counted. Its energy hasn't been tested against measurement."], "values": {"unscreened_plasma_energy_of_free_electrons_eV": 2.13, "least_unscreened_plasma_energy_over_polarisations_eV": 1.06, "polarisation_of_plasmon_and_onset": "in the direction in which the crystal conducts best", "lowest_plasmon_eV": 9.82, "interband_onset_eV": null, "reflectance_percent": {"450 nm": 44, "550 nm": 53, "633 nm": 53, "650 nm": 53}, "permittivity_at_633_nm": {"ε1": -2.7, "ε2": 14}, "interband_ε2": {"0.5 eV": 48, "0.75 eV": 39, "1 eV": 27, "1.25 eV": 18, "1.5 eV": 16, "2 eV": 13, "3 eV": 6.2, "5 eV": 4.0}, "plasmonic_quality_−ε1/ε2_at_633_nm": 0.2, "colour_CIELAB": {"L*": 78, "a*": -3, "b*": 8, "C*": 8}, "sunlight_absorbed_by_an_opaque_piece_percent": 46, "daylight_through_a_10_nm_film_percent": 37, "width_of_hyperbolic_range_eV": 0.0, "absorption_of_a_small_sphere_in_water_um2_per_um3": {"400 to 700 nm": 31, "700 to 1350 nm": 7.0}, "mean_interband_ε2_from_800_to_2500_nm": 29}, "structure": {"cell": {"a": 11.501, "b": 4.539, "c": 12.114, "beta": 114.93}, "sites": [["Sr", "4i", 0.0939, 0, 0.387], ["Sr", "4i", 0.3038, 0, 0.8701], ["Ag", "4i", 0.0401, 0, 0.9075], ["Ag", "4i", 0.3893, 0, 0.3841], ["Ge", "4i", 0.4318, 0, 0.18]], "relaxed_in": "r²SCAN", "starting_structure": "a calculated one from the Alexandria database"}, "ground_state": {"method": "r²SCAN", "program": "dft", "energy_above_hull_meV_per_atom": 79, "magnetic_order": "none"}, "notes_on_the_results": {"notes": ["The free electrons' plasma energy is 2.13 eV (2.8 along b, 2.2 at 6° from c and 1.1 nearly perpendicular to the bc plane). The plasmon is given for light polarised in the direction in which the crystal conducts best. That polarisation's ε₁ first rises through zero at 3.36 eV, but with an ε₂ of 5.2 that is too damped to count as a plasmon. The lowest zero that is sharp, or has little loss, is the plasmon at 9.82 eV.", "For light polarised in the direction in which the crystal conducts best, the ε₂ of the transitions between bands is already over 1 at 0.3 eV, the lowest energy that is looked at, so no onset is given. A clear window, in which it stays under 1 just above the plasmon, is looked for only where the plasmon lies under 5 eV.", "At 633 nm, by axis, ε is −7.1 + 11i along c, −1.1 + 14i along b and 0.18 + 16i perpendicular to the bc plane. Depending on the polarisation, the reflectance runs from 49 to 60%, a contrast of 11 points.", "The absorption of a small sphere of it in water has no strong, clear peak between 0.5 and 5 eV, but rises to 75 μm² per μm³ by 5 eV. The sphere's plasmon needs ε₁ near −3.5 and a small ε₂.", "From 2.77 eV to 5.84 eV, ε₁ is negative for one polarisation and positive for another, and that is the widest of several such stretches. But to count as hyperbolic it has to be larger in size than ε₂ in both, and no such range is 0.05 eV wide. Within that stretch it comes nearest at 3.36 eV, where ε is −2.9 + 5.5i at 6° from a and 1.8 + 4.9i nearly perpendicular to the ab plane."]}, "run_times": {"this_property": ["r²SCAN single point with independent-particle optics (10 atoms, 240 k-points, 171 bands, k·p interpolation between the k-points): 95 s on 16 vCPUs (Intel Xeon)."]}}